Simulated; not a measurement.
{"step": "Al(CH3)F2* → Al(CH3)F* + F*", "face": "Mo(110)", "about": "Part of a network of reactions for the thermal atomic layer deposition of Mo on itself. The slab was cut from the crystal at rev-vdW-DF2's lattice (a = 3.149 Å), and is 6.7 Å thick, with its lowest 50% of atoms held. In rev-vdW-DF2's tests of this slab with Cl, CO and an adatom, a finer k-mesh than the energies' moved an energy of adsorption by up to 0.03 eV (1.5%), a wider cell (where the site was the same) by 0.02 eV (0.8%), and more held layers by 0.02 eV (0.9%), where the percentages are of those energies' mean size. ", "method": "Plane-wave PAW DFT in our DFT code. rev-vdW-DF2 made the structures and vibrations, from starts that learned potentials proposed, and r²SCAN+rVV10, optB88-vdW and RPBE are single points on those structures. optB88-vdW is close kin to rev-vdW-DF2, so their agreement shows little, and RPBE has no dispersion, so it binds large fragments too weakly. A star marks what is adsorbed. Each fragment is alone in its cell on a clean face, where a film that grows is crowded and rough. Energies are electronic, with no zero-point energy unless they say so. The slab is Mo64, with its lowest 32 atoms held, in a cell of 1.12 nm² by 25 Å, with a dipole correction. Its k-mesh is 2×2 shifted for structures and 3×3 for energies, which are extrapolated from a Gaussian smearing of 0.2 eV. Each energy had a search for lower electronic states. rev-vdW-DF2's also tested for a magnet, and the other methods have spin only where it found one. Wavenumbers are with the slab held still, so by the reduced mass the stretch of a bond to one of its atoms is too low, by up to about half where that atom is much the lighter. Reactants and products are each at their lowest found, and apart, from runs that aren't among those timed here. Free molecules and solids were relaxed in rev-vdW-DF2 too, in cells and meshes of their own, and each method has one cutoff for them and the slab. Atoms count as bonded within 1.22 times the sum of their covalent radii plus 0.1 Å, and hollows of different stacking aren't told apart.", "search": "The learned potential PET-MAD began 18 scans and 40 guesses with the bonds half made, and refined the lowest, which it also tried at 24 other places. Another learned potential climbed from 32 copies of the lowest tops. DFT tried 4 of the lowest paths, and a lower one may exist. Moves between sites and conformers are taken to be faster than the step. One calculator jumped between all these structures, which is the likely cause of any warning on its trajectory's energy.", "known_errors": ["Against 15 barriers of small molecules on Ru, Rh, Ir and NiAl, derived from measurements (three are those of functionals that match molecular beams, one of them RPBE), the mean absolute error was 0.41 eV (46% of the mean size) in rev-vdW-DF2, 0.50 (55%) in r²SCAN+rVV10, 0.35 (39%) in optB88-vdW and 0.16 (18%) in RPBE. On average rev-vdW-DF2 put the 7 from the gas 0.56 eV (77%) too low, the 5 splittings on the surface 0.29 eV (31%) too low and the 3 recombinations 0.28 eV (22%) too high. In rev-vdW-DF2, 29 differences between them of over 0.2 eV (0.87 on average) were 58% off, and 86% had the right sign. So rev-vdW-DF2 missed our pass mark (0.2 eV and 25%, with differences under 50% off and 85% right in sign). RPBE met it. Trends between faces are barely tested. No measured case had a halogen, a precursor or a large ligand, or was on Mo or a silicide.", "In all 26 whole reactions that were checked against tabulated enthalpies (of metal halides, carbonyls and RuO₄), all four methods put the way from the gaseous precursor to the film too far uphill, by a mean 1.6 to 1.9 eV a molecule (47% to 57% of the mean size). Their spread doesn't show this error, and how it's shared among the steps is unknown.", "A random 162 steps were searched again on PET-MAD alone, about three times as hard and from another seed. In rev-vdW-DF2 its top was over 0.1 eV lower (about 14% of a typical barrier) in 24, and that much higher in 11. Only 10 of the lower ones were converged saddles that lead to the products, and those were at most 0.5 eV lower.", "As a test of the program alone, VASP made r²SCAN+rVV10 single points on the same structures for 1099 steps of smaller fragments without spin. Its barriers differed from our DFT code's by a mean 0.004 eV (0.6% of their mean size), and by at most 0.03."], "outcome": "The top is a saddle that was converged on DFT's forces, with a negative curvature along its mode. DFT relaxations from its two sides gave the structures before and after it. Those could stop at 0.05 eV/Å, so either may be a shelf and no true minimum.", "top_above_the_reactants_eV": {"rev-vdW-DF2": 0.56, "r²SCAN+rVV10": 0.57, "optB88-vdW": 0.58, "RPBE": 0.6, "range": "0.04 eV, 7% of their mean size (0.02 eV without RPBE)"}, "top_above_the_free_molecule_eV": {"rev-vdW-DF2": -1.24, "r²SCAN+rVV10": -1.58, "optB88-vdW": -1.27, "RPBE": -0.48, "range": "1.10 eV, 96% of their mean size (0.34 eV without RPBE)", "signs": "agree"}, "reaction_energy_eV": {"rev-vdW-DF2": 0.49, "r²SCAN+rVV10": 0.49, "optB88-vdW": 0.52, "RPBE": 0.53, "range": "0.04 eV, 8% of their mean size (0.03 eV without RPBE)", "signs": "agree"}, "rates": {"about": "By transition-state theory, at kT/h over the highest in free energy of the top and the two sides, with no tunnelling, diffusion or count of equivalent paths. Where two fragments meet, a constant is per site, and is to be multiplied by both coverages. The adsorbate's atoms vibrate harmonically on a rigid slab, with imaginary modes and those under 50 cm⁻¹ raised to that, which understates the entropy of what is loosely bound.", "°C": [200, 300, 400], "forward": {"rev-vdW-DF2_zero_point_change_to_the_top_eV": -0.03, "rev-vdW-DF2_prefactor_over_the_top_at_300_°C_per_s": "8.0e+12", "log10_rate_constant_per_s": {"rev-vdW-DF2": [7.2, 8.2, 9.0], "r²SCAN+rVV10": [7.1, 8.2, 8.9], "optB88-vdW": [7.0, 8.1, 8.8], "RPBE": [6.8, 7.9, 8.7], "range": [0.4, 0.3, 0.3], "range_without_RPBE": [0.2, 0.1, 0.2]}}, "backward": {"rev-vdW-DF2_zero_point_change_to_the_top_eV": 0.0, "rev-vdW-DF2_prefactor_over_the_top_at_300_°C_per_s": "2.5e+12", "log10_rate_constant_per_s": {"rev-vdW-DF2": [11.7, 11.8, 11.9], "r²SCAN+rVV10": [11.6, 11.7, 11.8], "optB88-vdW": [11.8, 11.9, 12.0], "RPBE": [11.7, 11.8, 11.9], "range": [0.2, 0.2, 0.2], "range_without_RPBE": [0.2, 0.2, 0.2]}}, "from_the_gas": {"about": "Of an ideal gas that is trapped at every collision, and then either leaves or takes this step, on 15 sites a nm².", "collisions_per_site_and_s_at_10_Pa": [9000.0, 8200.0, 7600.0], "log10_chance_per_collision": {"rev-vdW-DF2": [0.0, 0.0, 0.0], "r²SCAN+rVV10": [0.0, 0.0, 0.0], "optB88-vdW": [0.0, 0.0, 0.0], "RPBE": [-0.1, -0.4, -0.7], "range": [0.1, 0.4, 0.7], "range_without_RPBE": [0.0, 0.0, 0.0]}}}, "in_rev-vdW-DF2": {"apart": {"Al(CH3)F2*": "Al to 3 Mo; F to 1 Mo (×2)", "Al(CH3)F*": "Al to 4 Mo; F to 1 Mo", "F*": "F to 3 Mo"}, "along_the_path": {"before": {"eV_against_the_top_on_the_structures_mesh": -0.51, "parting_Al1–F7_Å": 1.79, "bonded": "Al to 3 Mo; F to 1 Mo (×2)"}, "top": {"eV_against_the_top_on_the_structures_mesh": 0.0, "parting_Al1–F7_Å": 3.14, "bonded": "Al to 3 Mo; F to 1 Mo; F to 3 Mo"}, "after": {"eV_against_the_top_on_the_structures_mesh": 0.0, "parting_Al1–F7_Å": 3.34, "bonded": "Al to 3 Mo; F to 1 Mo; F to 3 Mo"}}, "at_the_top": {"bonds_to_the_slab_Å": {"Al1–Mo(s)": [2.62, 2.91, 3.18], "F6–Mo(s)": [2.25], "F7–Mo(s)": [2.13, 2.26, 2.56]}, "own_bonds_Å": {"Al1–C2": 1.95, "C2–H3": 1.1, "C2–H4": 1.1, "C2–H5": 1.1, "Al1–F6": 1.78}, "bader_charge_e": -0.6, "bader_charges_e": {"Al1": 1.69, "C2": -0.72, "H3": 0.01, "H4": 0.01, "H5": 0.01, "F6": -0.87, "F7": -0.73}, "work_function_eV": {"clean": 4.84, "with_it": 4.72}, "d_band_centre_of_the_bonded_atoms_when_clean_eV": -0.21, "largest_move_of_a_slab_atom_Å": 0.11, "wavenumbers_cm-1": "19i 43 69 77 87 123 145 196 207 292 366 540 612 648 669 1164 1391 1399 2936 3009 3031", "structure_Å": "Al1 0.00 0.00 2.37; C2 -0.58 -0.13 4.23; H3 -1.68 -0.14 4.31; H4 -0.20 0.72 4.82; H5 -0.19 -1.06 4.68; F6 1.77 0.09 2.29; F7 1.11 -2.82 1.58; Mo(s) 1.72 0.39 0.06; Mo(s) -0.21 -2.16 0.05; Mo(s) -1.05 0.35 0.00; Mo(s) 2.66 -2.28 0.02; Mo(s) 0.81 -4.83 0.01"}}, "notes": ["No barrier was sought between the gas and its adsorbed state."], "run_times": ["a search for a fragment's poses with the learned potential PET-MAD (71 atoms): 498 s on 16 vCPUs (AMD EPYC).", "a search for a step's saddles with the learned potential PET-MAD (71 atoms): 977 s on 16 vCPUs (AMD EPYC).", "rev-vdW-DF2 search for a saddle and its ends in our DFT code, with the learned potential PET-MAD choosing the steps, 2 runs (71 atoms): 1,245 to 1,705 s each on 16 vCPUs (AMD EPYC, Intel Xeon).", "rev-vdW-DF2 relaxation of a slab in our DFT code (64 atoms): 29 s on 16 vCPUs (AMD EPYC).", "rev-vdW-DF2 single point on a slab in our DFT code, with a search for lower electronic states, 3 runs (64 to 71 atoms): 20 to 300 s each on 16 vCPUs (AMD EPYC).", "r²SCAN+rVV10 single point on a slab in our DFT code, with a search for lower electronic states, 2 runs (64 to 71 atoms): 166 to 181 s each on 16 vCPUs (AMD EPYC).", "optB88-vdW single point on a slab in our DFT code, with a search for lower electronic states, 2 runs (64 to 71 atoms): 41 to 89 s each on 16 vCPUs (AMD EPYC).", "RPBE single point on a slab in our DFT code, with a search for lower electronic states, 2 runs (64 to 71 atoms): 45 to 77 s each on 16 vCPUs (AMD EPYC, Intel Xeon).", "searches for saddles and their ends with a learned potential, and not DFT (71 atoms): 17 s on one shared H100.", "rev-vdW-DF2 force constants of an adsorbate by finite differences in our DFT code, 2 runs (71 atoms): 289 to 816 s each on 16 vCPUs (AMD EPYC, Intel Xeon)."]}